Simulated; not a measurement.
{"formula": "CdCO3", "space_group": "R-3c", "property": "the elastic constants, and the bulk, shear and Young's moduli", "method": {"name": "small strains, starting from the crystal as relaxed in rVV10", "program": "VASP 6.6.1", "run_in": "rVV10", "as_run": ["VASP strained the relaxed crystal, in rVV10."], "by_quantity": ["bulk modulus: rVV10, Hill's mean"], "in_general": "The cell is strained slightly along each independent direction, its atoms are relaxed, and the elastic constants are read from the stresses, in the ground state's own method and magnetic order. The moduli are Hill's means for a dense polycrystal at 0 K. They say how a perfect crystal gives at first, and nothing of when it yields or breaks. Our DFT code, VASP or ABINIT gives the forces and stresses, and our own scripts fit the constants to them. Outside our DFT code they also relax the atoms, and they correct VASP's stress for its cutoff."}, "notes": ["VASP strained the relaxed crystal, in rVV10."], "values": {"bulk_modulus_in_GPa": 99, "shear_modulus_in_GPa": 34, "Young's_modulus_in_GPa": 91}, "structure": {"cell": {"a": 5.013, "c": 16.308}, "sites": [["Cd", "6b", 0, 0, 0], ["C", "6a", 0, 0, 0.25], ["O", "18e", 0.2592, 0, 0.25]], "relaxed_in": "rVV10", "starting_structure": "a measured one from the Crystallography Open Database"}, "notes_on_the_results": {"notes": ["Elastic constants in GPa (atoms relaxed under strains of about 1%, x along a and y in the plane of a and b): C₁₁ = 181, C₁₂ = 93.7, C₁₃ = 75.7, C₃₃ = 98.2, C₄₄ = 34.4, C₁₄ = 14.1.", "A polycrystal, by Hill's mean: bulk modulus 98.9 GPa, shear modulus 33.9 GPa, Young's modulus 91.3 GPa, Poisson's ratio 0.35."]}, "run_times": {"this_calculation": ["The learned potential PET-OMat, finite-difference Hessian to precondition DFT's relaxation, 5 runs (10 atoms): 5 s each on 4 vCPUs (AMD EPYC), summing to 25 s.", "VASP, rVV10 relaxation in a fixed cell for the elastic constants, 5 runs (10 atoms, 196 k-points): from 49 s (1 step) to 3.7 min (4 steps) on 16 vCPUs, summing to 10 min.", "Together these used 2.8 vCPU-hours."]}}